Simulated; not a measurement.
{"formula": "Ca3P3N7", "space_group": "P2/c", "property": "quasiparticle band gap", "method": {"name": "G₀W₀ from r²SCAN, without phonons or spin–orbit coupling", "program": "dft", "known_error": "In our tests on 44 semiconductors without heavy atoms, none an oxide, G₀W₀ from r²SCAN missed the measured band gap by 0.15 eV on average, and was more often too wide."}, "notes": ["Excitons absorb light below this gap: by some tens of meV in a covalent semiconductor, by up to several tenths of an eV in an oxide, and by 1 to 4 eV where molecular ions or separate groups, such as NO₂⁻ or VO₄³⁻, hold them.", "The DFT code gives the quasiparticle levels, and our own scripts extrapolate them in plane waves and k-points and interpolate them onto a denser mesh of k-points.", "Coordinates of k are in the reciprocal axes of the conventional cell."], "structure": {"cell": {"a": 6.635, "b": 7.141, "c": 7.005, "beta": 104.67}, "sites": [["Ca", "2e", 0, 0.0276, 0.25], ["Ca", "4g", 0.2328, 0.4011, 0.935], ["P", "2f", 0.5, 0.1419, 0.25], ["P", "4g", 0.3197, 0.2102, 0.5754], ["N", "2f", 0.5, 0.6954, 0.25], ["N", "4g", 0.0969, 0.2886, 0.5728], ["N", "4g", 0.3192, 0.0196, 0.0976], ["N", "4g", 0.3791, 0.2805, 0.3684]], "relaxed_in": "r²SCAN", "starting_structure": "a guess, made by putting other elements into another crystal's structure, and relaxing or resizing it with learned potentials"}, "values": {"band_gap_eV": 5.47, "gap_type": "indirect", "valence_top_at": "near k = (0.06, 0.46, −0.46)", "conduction_bottom_at": "zone-boundary point k = (0.5, 0.5, 0)", "least_direct_gap_eV": 5.59, "least_direct_gap_at": "near k = (0.08, 0, −0.51)", "numerical_error_eV": 0.07, "quasiparticle_weight_at_valence_top": 0.79, "quasiparticle_weight_at_conduction_bottom": 0.83, "gap_between_the_same_states_in_r²SCAN_eV": 3.67, "gap_between_the_same_states_with_bare_exchange_eV": 12.6}, "ground_state": {"method": "r²SCAN", "program": "dft", "energy_above_hull_meV_per_atom": 16, "band_gap_eV": 3.67, "magnetic_order": "none"}, "notes_on_the_results": {"notes": ["On 20 k-points, with the screening and the empty bands cut off at 100 eV, G₀W₀'s gap is an unconverged 5.19 eV. Extrapolating the mesh, from 12 and 20 points, changes that by 0.00 eV. Extrapolating the basis, by runs with harder PAW files and cutoffs of up to 260 eV on a coarser mesh, and by a remainder that is fitted to higher cutoffs in small cells, changes it by +0.29 eV. An edge lies between the mesh's points, where the correction is interpolated. The numerical error is about ±0.07 eV, mostly from the basis."]}, "run_times": {"this_property": ["G₀W₀@r²SCAN quasiparticle energies with their ground state, 3 runs (26 atoms): from 15 s (20 k-points, 809 bands, 100 eV screening cutoff) to 46 s (2 k-points, 3,137 bands, 260 eV screening cutoff) on 16 vCPUs (AMD EPYC), summing to 77 s.", "G₀W₀@r²SCAN quasiparticle energies with their ground state, 3 runs (26 atoms, 2 k-points): from 23 s (809 bands, 100 eV screening cutoff) to 1.9 min (1,625 bands, 165 eV screening cutoff) on 4 vCPUs (Intel Xeon), summing to 3.2 min.", "r²SCAN single point with band energies (26 atoms, 36 k-points, bands at 10 k-points): 31 s on 4 vCPUs (Intel Xeon).", "Together these used 35 vCPU-minutes."]}}